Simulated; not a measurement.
{"film": "amorphous Ga–Zn oxide (Ga:Zn = 2:1)", "defect": "one H in an oxygen vacancy", "method": "Plane-wave PAW DFT in VASP 6.6.1, with the potentials In_d, Ga_d_GW, Zn, O and H, at 450 eV, in a periodic amorphous cell of about 72 metal atoms, made self-consistent at the one k-point (¼, ¼, ¼). Each run begins with a rough one in PBEsol, which in a charged cell gives a BRMIX warning, as it starts from neutral atoms. Every run is a single point at a structure that r²SCAN relaxed in our DFT code, in a cell that a learned potential had quenched. A defect's structure is a minimum from a search about one site. It needn't be the lowest there, nor its charge the stable one. The cell has one defect for about 100 O, and a uniform background cancels any charge. Its O are matched to the perfect film's by the least movement, which also names any vacant site, and a distance from the defect is from the nearest of that site and its H. r²SCAN and LAK are meta-GGAs, and HSE06 is a screened hybrid. A hyperfine coupling, as ESR or ENDOR sees it, is between the cell's one unpaired electron and a nucleus, with the atoms at rest, scalar relativity and no spin–orbit coupling. It has an isotropic (Fermi contact) part and a dipolar one, and its principal values include both. The core's polarisation is included for O, and left out for the metals. The nuclear g-factors are 5.586 for ¹H, −0.758 for ¹⁷O, 1.231 for ¹¹⁵In, 1.344 for ⁶⁹Ga and 0.350 for ⁶⁷Zn, from PySCF's table. An atom's spin is that within its own sphere, so the atoms' spins add up to less than one, and H's small sphere holds only about 37% of a neutral H atom's. The spread is the share of the atoms over which the spin lies, by the participation ratio of their spins' sizes. The pattern's standard deviation is that in field of all the ESR lines together, resolved splittings included, from the couplings of all the cell's In, Ga and H, taken as those isotopes, over all directions, at a g of 2 and in a much greater field. It isn't one line's width, and where one nucleus gives most of it, ESR may see separate lines. In, Ga and Zn count as bonded to O within 2.65, 2.35 and 2.5 Å, and to H within 2.45, 2.2 and 2.25, and H to O within 1.3.", "film's_making": "The film is modelled by 8 cubic, periodic and stoichiometric cells of 168 atoms, with no surface and no hydrogen of their own. A learned potential cooled each from a melt, at 10 K/ps from 1,900 to 700 K, at no pressure. r²SCAN relaxed the cells to zero pressure, though a cube keeps a shear stress of about 1 GPa, and aged them: it put a vacancy (neutral, and +2) or a proton at each O, or a hydride beside each metal atom, relaxed, undid that and relaxed again, and kept any form that was over 0.04 eV lower with no O–O or metal–metal bond. A wider search can still find lower ones. A sputtered or ALD film isn't made so, and its structure may differ.", "known_errors": "Such a form is almost never the stable one, and many sites have none. Of about 2,100, 99% lay over the mean of the two neighbouring charges in HSE06, and a neutral H atom by 1.7 to 3.2 eV. In eight small radicals in r²SCAN, each element's largest principal values were on average within 3% of those of PySCF with all electrons. In another, whose spin lies in a p orbital of O, r²SCAN's isotropic part there was 50% too large, and HSE06's 4%. At a Zn with spin in its d shell, the core's term that is left out can exceed the isotropic coupling. In six defects' cells in r²SCAN, four k-points moved the largest isotropic coupling by at most 3%, though in three the gap closed, so a larger cell, which wasn't tried, might not hold the electron so. LAK's and HSE06's values are at r²SCAN's structure, and would differ at their own. No second code has repeated a film.", "lab_check": "Against the largest principal values at ten nuclei, of interstitial Zn in ZnSe, H in CaF₂, muonium in MgO and the radicals ZnH, GaO and InO, HSE06's median miss was 5%, with eight within 30%, which passes our bars of 15% and three quarters. r²SCAN's was 5%, and LAK's 6%. But the only Ga and In among them, in GaO and InO, were 46 and 68% too small in HSE06, 30 and 44% in r²SCAN, and 10 and 12% in LAK. We found no measured coupling of a vacancy, or in a film.", "series": "Hyperfine couplings: single H atoms in oxygen vacancies in amorphous Ga–Zn oxide (Ga:Zn = 2:1)", "cell": {"name": "cell 7, site 140", "atoms_with_no_defect": "Ga48 Zn24 O96", "side_Å": 12.9, "film's_density_g/cm³": 5.08}, "charge": "0", "hydrogen_is": "H on metal", "metals_about_the_vacant_site_in_the_perfect_film": "Ga3", "atoms_within_4_Å_of_the_defect_or_described_below,_by_their_numbers_in_this_cell,_xyz_in_Å": "the vacant site: 0.64 -0.24 0.51; H 167: 0.00 0.00 0.00; Ga 14: -1.35 -0.84 0.33; Ga 45: 1.69 0.61 -0.42; Ga 18: 1.65 -0.41 2.13; O 76: -2.05 -0.84 -1.44; O 147: 0.19 -1.05 3.00; O 78: 1.79 -0.25 -2.09; O 99: 1.27 2.40 -0.52; O 105: -2.10 -0.05 1.82; O 141: -1.02 -2.63 0.63; O 101: 3.48 0.34 0.13; Ga 32: -1.78 0.75 -2.46; O 137: 3.00 -1.65 2.02; O 94: 2.09 1.21 2.90; O 72: -2.00 2.15 -1.23; O 104: -0.17 1.49 -2.92; Zn 57: -0.30 3.10 -1.62; Ga 17: 4.04 -1.44 0.55; Ga 25: 2.22 -2.03 -2.22; Zn 70: -0.60 -2.88 2.72; Ga 40: -1.21 0.11 3.66; O 144: 0.83 -3.19 -2.05; Ga 16: 1.50 1.09 -3.44; Ga 3: 3.65 1.36 3.85", "electrons": "one more than O²⁻, OH⁻, H⁻ and H₂ need", "spin's_spread": {"r²SCAN": 0.049, "LAK": 0.048, "HSE06": 0.045}, "atom_with_the_most_spin_in_its_sphere": {"r²SCAN": "Ga 18", "LAK": "Ga 18", "HSE06": "Ga 18"}, "nuclei,_which_are_any_H_and_the_atoms_with_the_most_spin_or_contact_density": [{"nucleus": "¹H of atom 167", "neighbours_(and_how_many_O_each_metal_has)": "Ga at 1.63 Å (3 O), Ga at 1.84 Å (3 O); nearest O at 2.65 and 2.76 Å", "spin_in_s,_p_and_d": {"r²SCAN": "0.031 0.004 0.000", "LAK": "0.029 0.004 0.000", "HSE06": "0.029 0.004 0.000"}, "isotropic_coupling_MHz": {"r²SCAN": 126, "LAK": 116, "HSE06": 115}, "principal_values_MHz": {"r²SCAN": [116, 118, 143], "LAK": [106, 109, 134], "HSE06": [104, 107, 134]}}, {"nucleus": "⁶⁹Ga of atom 18", "neighbours": "O at 1.82, 1.84 and 1.85 Å; nearest metal Ga at 2.75 Å", "from_the_defect_Å": 1.92, "in_the_perfect_film": "O at 1.83, 1.83, 1.87 and 1.89 Å; nearest metal Ga at 3.09 Å", "moved_from_there_Å": 0.21, "spin_in_s,_p_and_d": {"r²SCAN": "0.069 0.088 0.013", "LAK": "0.071 0.091 0.013", "HSE06": "0.070 0.092 0.015"}, "isotropic_coupling_MHz": {"r²SCAN": 1329, "LAK": 1372, "HSE06": 1332}, "principal_values_MHz": {"r²SCAN": [1268, 1269, 1450], "LAK": [1305, 1307, 1504], "HSE06": [1269, 1270, 1457]}}, {"nucleus": "⁶⁹Ga of atom 45", "neighbours": "O at 1.83, 1.88 and 1.90 Å; H at 1.84 Å; nearest metal Ga at 2.75 Å", "from_the_defect_Å": 1.64, "in_the_perfect_film": "O at 1.82, 1.85, 1.86 and 1.87 Å; nearest metal Ga at 2.94 Å", "moved_from_there_Å": 0.24, "spin_in_s,_p_and_d": {"r²SCAN": "0.051 0.051 0.012", "LAK": "0.049 0.051 0.012", "HSE06": "0.053 0.054 0.013"}, "isotropic_coupling_MHz": {"r²SCAN": 1008, "LAK": 967, "HSE06": 1031}, "principal_values_MHz": {"r²SCAN": [968, 972, 1085], "LAK": [923, 929, 1050], "HSE06": [989, 993, 1112]}}, {"nucleus": "¹⁷O of atom 101", "neighbours_(and_how_many_O_each_metal_has)": "Ga at 1.82 Å (4 O), Ga at 1.90 Å (3 O), Ga at 1.90 Å (4 O)", "from_the_defect_Å": 2.93, "in_the_perfect_film": "Ga at 1.82 Å (4 O), Ga at 1.87 Å (4 O), Ga at 1.91 Å (4 O)", "moved_from_there_Å": 0.12, "spin_in_s,_p_and_d": {"r²SCAN": "0.010 0.076 0.000", "LAK": "0.010 0.077 0.000", "HSE06": "0.010 0.074 0.000"}, "isotropic_coupling_MHz": {"r²SCAN": -91, "LAK": -92, "HSE06": -92}, "principal_values_MHz": {"r²SCAN": [-75, -76, -122], "LAK": [-77, -78, -122], "HSE06": [-76, -76, -123]}}, {"nucleus": "⁶⁹Ga of atom 14", "neighbours": "O at 1.84, 1.85 and 1.90 Å; H at 1.63 Å; nearest metal Ga at 3.12 Å", "from_the_defect_Å": 1.63, "in_the_perfect_film": "O at 1.82, 1.86, 1.88 and 1.92 Å; nearest metal Ga at 3.15 Å", "moved_from_there_Å": 0.27, "spin_in_s,_p_and_d": {"r²SCAN": "0.031 0.038 0.007", "LAK": "0.031 0.038 0.007", "HSE06": "0.031 0.039 0.008"}, "isotropic_coupling_MHz": {"r²SCAN": 606, "LAK": 574, "HSE06": 587}, "principal_values_MHz": {"r²SCAN": [579, 581, 660], "LAK": [547, 549, 628], "HSE06": [559, 561, 641]}}, {"nucleus": "¹⁷O of atom 137", "neighbours_(and_how_many_O_each_metal_has)": "Ga at 1.82 Å (4 O), Ga at 1.84 Å (3 O), Zn at 2.03 Å (4 O)", "from_the_defect_Å": 3.14, "in_the_perfect_film": "Ga at 1.81 Å (4 O), Ga at 1.83 Å (4 O), Zn at 2.04 Å (5 O)", "moved_from_there_Å": 0.1, "spin_in_s,_p_and_d": {"r²SCAN": "0.003 0.046 0.000", "LAK": "0.003 0.049 0.000", "HSE06": "0.003 0.044 0.000"}, "isotropic_coupling_MHz": {"r²SCAN": -29.0, "LAK": -30.9, "HSE06": -27.5}, "principal_values_MHz": {"r²SCAN": [-19.1, -19.5, -48.3], "LAK": [-21.0, -21.7, -50.1], "HSE06": [-17.8, -18.3, -46.4]}}, {"nucleus": "⁶⁹Ga of atom 3", "neighbours": "O at 1.82, 1.83, 1.84 and 1.90 Å; nearest metal Ga at 3.05 Å", "from_the_defect_Å": 4.78, "in_the_perfect_film": "O at 1.82, 1.84, 1.84 and 1.90 Å; nearest metal Ga at 3.02 Å", "moved_from_there_Å": 0.1, "spin_in_s,_p_and_d": {"r²SCAN": "0.004 0.002 0.001", "LAK": "0.003 0.002 0.001", "HSE06": "0.003 0.002 0.001"}, "isotropic_coupling_MHz": {"r²SCAN": 71.1, "LAK": 64.5, "HSE06": 57.8}, "principal_values_MHz": {"r²SCAN": [69.1, 69.3, 75.0], "LAK": [62.3, 62.5, 68.8], "HSE06": [55.8, 56.0, 61.6]}}], "ESR_pattern's_standard_deviation_mT": {"whole": {"r²SCAN": 71.2, "LAK": 71.1, "HSE06": 71.5}, "without_the_nucleus_that_adds_most": {"r²SCAN": 47.3, "LAK": 45.2, "HSE06": 47.6}}, "run_times": ["r²SCAN single point with spin, and hyperfine couplings, in VASP (168 atoms): 1,436 s on 16 vCPUs (Intel Xeon).", "LAK single point with spin, and hyperfine couplings, in VASP (168 atoms): 1,755 s on 16 vCPUs (Intel Xeon).", "HSE06 single point with spin, and hyperfine couplings, in VASP (168 atoms): 4,731 s on 32 vCPUs (AMD EPYC)."]}